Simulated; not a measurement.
{"subject": "A step of wet etching: the Ga–N bond of Ga(NH₂)₂(NH₃)–NHGa(NH₂)₂(NH₃), attacked in water by HF with H₃O⁺, with 3 further water molecules", "context": "The cluster is a free molecule that stands for one site of GaN, with no lattice to hold it. A metal starts with at most four neighbours here, fewer than it has in many solids, and so may react far more easily than its film. Its levels include its uptake of water, which is taken to be fast, so they aren't like for like with a nonmetal's. It can take up only the case's own few waters, which it shares with any second metal, so it may still have too few. The etchant is met in acidified HF. Clusters and etchants are crossed systematically, so this needn't be a workable etch, and one step's rate isn't a film's etch rate.", "cluster_smiles": "[NH2][Ga]([NH2])(<-[NH3])[NH:2][Ga:1]([NH2])([NH2])<-[NH3]", "etchant_smiles": "[FH:3].[OH3+]", "numbered_atoms": "1 is the centre, 2 leaves it, and 3 or an atom like it attacks. Protons on N, O, S and halogens are free to move, so the names are of the starting forms.", "total_charge": 1, "method": {"search": "A learned potential (OrbMol-v2), with a correction for the solvent that we fitted to DFT, searched at random for the complexes, intermediates and saddles, with protons passing directly or by way of the other molecules. It kept only paths on which the named etchant breaks the named bond, though a water may bind the centre too, and which leave the cluster's other bonds whole. So an attack by another of the molecules, on another bond or on a capping group may be faster. It also left out structures with a further bridge to a metal, which can be much lower. Most of that search ran on a quicker network that we taught to copy the potential, which then refined the lowest. A second search tried more of the waters on each metal, and other ways of sharing them and their protons, at the minima and saddles of the likelier paths, and a third did so again at those that then seemed to decide the barrier. DFT converged those that seemed clearly lower, and ωB97M-V chose among them. B3LYP-D4 binds each of a metal's ligands about 10 kJ/mol more weakly than ωB97M-V. That, and its liking for H₃O⁺, were then allowed for in choosing those forms, the paths and the side wells. All structures are closed shells, so no path by way of radicals, or of the solid's own electrons and holes, was searched.", "structures_and_vibrations": "B3LYP-D4 in PySCF, in a C-PCM continuum of water with SMD's radii (but at least 2 Å for metals), then converged the lowest candidates, followed each saddle downhill to both its ends by relaxations in short steps, and gave the vibrations, by differences of its forces. Its basis is def2-SVP on H to F, and def2-TZVP on heavier atoms without the main groups' f functions, with diffuse functions on N, chalcogens and halogens. Every structure, vibration and energy here is from DFT or beyond. ", "energies": "Final energies are single points by PySCF, in the def2-TZVPD basis with density fitting, in SMD's continuum of water at 25 °C, with SMD18's radii for Br and I and at least 2 Å for each metal. Elements past Kr have def2's scalar-relativistic core potentials, and there is no other relativity, no spin–orbit coupling and no counterpoise correction. The second continuum is C-PCM, with 1.2 times the van der Waals radii (1.32 Å for H, and at least 2.4 Å for metals) and no surface tensions. The values in a vacuum are on the same structures. There most ions with two or more negative charges don't bind their last electrons, which only the basis holds in. CCSD(T) is a composite estimate of its basis limit in a vacuum, with ωB97M-V's solvation energy added: Hartree–Fock in quadruple zeta, MP2's correlation extrapolated from triple and quadruple zeta (both by PySCF), and Psi4's DLPNO-CCSD(T) less its local MP2 in triple zeta, with its normal cut-offs, but for a tight one on pairs and looser ones on triples. The bases are jun-cc-pV(n+d)Z for H, B to F and Al to Cl, cc-pwCVnZ for the d block, and aug-cc-pwCVnZ less its highest diffuse shell for the heavier p block, with core potentials from Cu on. The d block's outer cores and the heavier p block's d shells are correlated, and other cores are frozen. On 14 small reactions of ours, the local approximation was 0.014 eV (0.6% of their mean size) from canonical CCSD(T) on average, and at most 0.04 eV (3%), and bound every complex a little too weakly.", "charges_and_bond_orders": "Charges, Wiberg's bond orders (both in intrinsic atomic orbitals) and frontier levels are ωB97M-V's in SMD. Atoms are numbered by their lines in that point's own structure, and angles are in degrees.", "free_energies": "A free energy adds to each method's energy the zero-point and thermal terms of a rigid rotor and harmonic oscillator, with Grimme's free-rotor entropy for soft modes, at 1 mol/L. Each state is the lowest arrangement that was found for it, with no symmetry number or entropy of conformers, so values are for one bond. Changes of conformer and of hydrogen bonds, the moves of protons away from an intermediate's centre or within the reactants' and products' complexes, and a metal's uptake of water are all taken to be fast.", "barriers_and_rates": "The barrier is the largest rise in free energy along the path, from the separate reactants, their complex, or any intermediate that is reached before that rise's top. B3LYP-D4, with estimated thermal terms, judges which minima off the path are so reached. But where such a minimum seemed deep enough to raise the barrier, and its way in lay within about 30 kJ/mol of that top, ωB97M-V at 25 °C settles it for all methods. Every method's barrier is along the path that is lowest by ωB97M-V, which needn't be its own lowest. Rates are Eyring's, with no tunnelling or recrossing. The continuum is that of pure water at 25 °C at every temperature, which is a rough stand-in for a hot or concentrated bath, and its own entropy is counted in the energy. Bringing molecules together costs a gas's entropy here, so a barrier from the separate reactants probably grows too fast with temperature, by roughly 15 kJ/mol in 100 K, and these rates give no reliable activation energy."}, "known_errors": "These calculations missed their check against measurements, in every method. On 31 measured rates of molecules in water, ωB97M-V's barriers are 13 kJ/mol (17%) off on average, which is over a hundredfold in rate. It orders 49 of 53 clearly different pairs of molecules' rates rightly, but its differences are about as far off as the measured ones are large. Against 19 etch rates of Si, Ge and their compounds, each taken as one site's barrier, it's 27 kJ/mol (30%) off, and orders only 16 of 21 clear pairs rightly, so it doesn't predict selectivities. Its 22 activation energies are 30 kJ/mol (51%) too low on average. No molecule tested an oxidation, fluoride's attack on Si, or any bond of Si or Ge but Si–O, and nothing tested HfO₂, ZrO₂, a low-k film or any III–V compound but AlN. For metals, ωB97M-V's barriers are 15 kJ/mol (29%) too low on average for eight exchanges on dissolved Al and Ga. Against nine etch rates of metals' oxides they are 44 (54%) too low, and order only 8 of 14 clear pairs rightly. In our own tests, three new searches in place of the one, with an earlier and less thorough way of following them up, moved 102 barriers by 4 kJ/mol (6%) on average, 13 of them by over 10, and by at most 26. Converging and vibrating the structures again in a triple-zeta basis on every atom moved 21 smaller cases' barriers by 1.2 kJ/mol (1.4%) on average, and by at most 4. The forces leave out the grid's response. Adding it, on a finer grid, moved 34 structures' free energies by 0.3 kJ/mol on average (0.4% of a typical barrier), and by at most 3.", "separate_reactants": {"about": "The zero of every level is the cluster alone at 1 mol/L, and the etchant together with its waters at 1 mol/L, each in the continuum. That leaves out the coming together of HF and H₃O⁺ from a dilute bath, whose free energy is +21 kJ/mol by ωB97M-V at 1 mol/L, from three waters round each. The cluster's form has NH₂(Ga) and NH₂(Ga)(Ga) in place of the named form's NH(Ga)(Ga) and NH₃(Ga), since none was found that is clearly lower by ωB97M-V. Its metal has taken up no more water there, so the other levels include any that it then binds.", "cluster": {"centre": "Ga6", "centre's_charge": 1.19, "centre's_neighbours": [{"atoms": "Ga6–N5", "group": "NH₂(Ga), which leaves", "length_ang": 2.028, "bond_order": 0.47, "charge": -0.95, "hydrogen_bonds_accepted": 0}, {"atoms": "Ga6–N7", "group": "NH₂", "length_ang": 1.913, "bond_order": 0.76, "charge": -1.05, "hydrogen_bonds_accepted": 0, "angle_from_the_leaving_atom": 103}, {"atoms": "Ga6–N8", "group": "NH₂", "length_ang": 1.934, "bond_order": 0.66, "charge": -1.02, "hydrogen_bonds_accepted": 1, "angle_from_the_leaving_atom": 101}, {"atoms": "Ga6–N9", "group": "NH₂", "length_ang": 1.904, "bond_order": 0.76, "charge": -1.05, "hydrogen_bonds_accepted": 0, "angle_from_the_leaving_atom": 113}], "highest_filled_eV": -8.627, "lowest_empty_eV": 0.492}, "etchant_with_its_waters": {"molecules": "HF + H₃O⁺ + 3 H₂O", "highest_filled_eV": -12.274, "imaginary_modes_counted_as_real_per_cm": ["30i"]}}, "mechanism": "binding first: the metal takes a new group, beside its waters or in place of one, and the bond breaks afterwards", "lowest_path_found": [{"point": "the reactants' complex", "molecules": "Ga₂H₂₅N₇O₄²⁺ + F⁻", "free_energy_at_25_C_kJ_per_mol": {"ωB97M-V": -315.7, "PBE0-D3(BJ)": -293.2, "r²SCAN-D4": -324.0, "LC-ωPBE-D3(BJ)": -309.8, "ωB97M-V in C-PCM": -310.8}, "energy_without_thermal_terms_by_ωB97M-V_kJ_per_mol": -424.7, "centre": "Ga6", "centre's_charge": 1.21, "centre's_neighbours": [{"atoms": "Ga6–N5", "group": "NH₂(Ga), which leaves", "length_ang": 2.046, "bond_order": 0.49, "charge": -0.91, "hydrogen_bonds_accepted": 0}, {"atoms": "Ga6–N7", "group": "NH₃", "length_ang": 2.192, "bond_order": 0.36, "charge": -0.77, "hydrogen_bonds_accepted": 0, "angle_from_the_leaving_atom": 88}, {"atoms": "Ga6–N8", "group": "NH₃", "length_ang": 2.178, "bond_order": 0.37, "charge": -0.76, "hydrogen_bonds_accepted": 0, "angle_from_the_leaving_atom": 170}, {"atoms": "Ga6–N9", "group": "NH₃", "length_ang": 2.132, "bond_order": 0.4, "charge": -0.78, "hydrogen_bonds_accepted": 0, "angle_from_the_leaving_atom": 90}, {"atoms": "Ga6–O12", "group": "OH", "length_ang": 1.957, "bond_order": 0.54, "charge": -0.95, "hydrogen_bonds_accepted": 1, "angle_from_the_leaving_atom": 90}, {"atoms": "Ga6–O14", "group": "OH", "length_ang": 1.979, "bond_order": 0.49, "charge": -0.9, "hydrogen_bonds_accepted": 1, "angle_from_the_leaving_atom": 101}], "imaginary_modes_counted_as_real_per_cm": ["20i"]}, {"point": "saddle 1", "what": "Between the two ends of its descents, Ga6–F10 forms.", "unstable_mode_per_cm": "100i", "that_mode_mostly_changes": ["Ga6–F10"], "free_energy_at_25_C_kJ_per_mol": {"ωB97M-V": -289.5, "PBE0-D3(BJ)": -268.5, "r²SCAN-D4": -293.6, "LC-ωPBE-D3(BJ)": -283.6, "ωB97M-V in C-PCM": -277.2}, "energy_without_thermal_terms_by_ωB97M-V_kJ_per_mol": -397.5, "centre": "Ga6", "centre's_charge": 1.25, "centre's_neighbours": [{"atoms": "Ga6–N5", "group": "NH₂(Ga), which leaves", "length_ang": 1.991, "bond_order": 0.56, "charge": -0.92, "hydrogen_bonds_accepted": 0}, {"atoms": "Ga6–N7", "group": "NH₃", "length_ang": 2.088, "bond_order": 0.42, "charge": -0.78, "hydrogen_bonds_accepted": 0, "angle_from_the_leaving_atom": 93}, {"atoms": "Ga6–N8", "group": "NH₃", "length_ang": 2.158, "bond_order": 0.39, "charge": -0.77, "hydrogen_bonds_accepted": 0, "angle_from_the_leaving_atom": 89}, {"atoms": "Ga6–N9", "group": "NH₃", "length_ang": 2.056, "bond_order": 0.44, "charge": -0.78, "hydrogen_bonds_accepted": 0, "angle_from_the_leaving_atom": 145}, {"atoms": "Ga6–F10", "group": "F", "length_ang": 2.793, "bond_order": 0.1, "charge": -0.71, "hydrogen_bonds_accepted": 3, "angle_from_the_leaving_atom": 81}, {"atoms": "Ga6–O12", "group": "OH", "length_ang": 1.885, "bond_order": 0.65, "charge": -0.95, "hydrogen_bonds_accepted": 0, "angle_from_the_leaving_atom": 109}]}, {"point": "intermediate 1", "what": "an intermediate with the bond whole, and a new group other than water on the metal", "molecules": "Ga₂H₂₃N₇O₃F⁺ + H₂O", "free_energy_at_25_C_kJ_per_mol": {"ωB97M-V": -337.4, "PBE0-D3(BJ)": -310.2, "r²SCAN-D4": -342.2, "LC-ωPBE-D3(BJ)": -327.9, "ωB97M-V in C-PCM": -329.7}, "energy_without_thermal_terms_by_ωB97M-V_kJ_per_mol": -442.1, "centre": "Ga6", "centre's_charge": 1.24, "centre's_neighbours": [{"atoms": "Ga6–N5", "group": "NH₂(Ga), which leaves", "length_ang": 2.034, "bond_order": 0.51, "charge": -0.91, "hydrogen_bonds_accepted": 0}, {"atoms": "Ga6–N7", "group": "NH₃", "length_ang": 2.156, "bond_order": 0.37, "charge": -0.76, "hydrogen_bonds_accepted": 0, "angle_from_the_leaving_atom": 90}, {"atoms": "Ga6–N8", "group": "NH₃", "length_ang": 2.099, "bond_order": 0.41, "charge": -0.78, "hydrogen_bonds_accepted": 0, "angle_from_the_leaving_atom": 96}, {"atoms": "Ga6–N9", "group": "NH₃", "length_ang": 2.163, "bond_order": 0.38, "charge": -0.76, "hydrogen_bonds_accepted": 0, "angle_from_the_leaving_atom": 174}, {"atoms": "Ga6–F10", "group": "F", "length_ang": 1.962, "bond_order": 0.41, "charge": -0.68, "hydrogen_bonds_accepted": 1, "angle_from_the_leaving_atom": 91}, {"atoms": "Ga6–O12", "group": "OH", "length_ang": 1.955, "bond_order": 0.53, "charge": -0.93, "hydrogen_bonds_accepted": 1, "angle_from_the_leaving_atom": 92}], "imaginary_modes_counted_as_real_per_cm": ["38i", "34i"]}, {"point": "saddle 2", "what": "Between the two ends of its descents, Ga6–N5 breaks.", "unstable_mode_per_cm": "145i", "that_mode_mostly_changes": ["N5–Ga6"], "free_energy_at_25_C_kJ_per_mol": {"ωB97M-V": -270.4, "PBE0-D3(BJ)": -244.7, "r²SCAN-D4": -274.1, "LC-ωPBE-D3(BJ)": -259.7, "ωB97M-V in C-PCM": -259.9}, "energy_without_thermal_terms_by_ωB97M-V_kJ_per_mol": -368.0, "centre": "Ga6", "centre's_charge": 1.3, "centre's_neighbours": [{"atoms": "Ga6–N5", "group": "NH₂(Ga), which leaves", "length_ang": 3.018, "bond_order": 0.11, "charge": -1.0, "hydrogen_bonds_accepted": 1}, {"atoms": "Ga6–N7", "group": "NH₃", "length_ang": 2.028, "bond_order": 0.45, "charge": -0.77, "hydrogen_bonds_accepted": 0, "angle_from_the_leaving_atom": 68}, {"atoms": "Ga6–N8", "group": "NH₃", "length_ang": 2.102, "bond_order": 0.4, "charge": -0.77, "hydrogen_bonds_accepted": 0, "angle_from_the_leaving_atom": 78}, {"atoms": "Ga6–N9", "group": "NH₃", "length_ang": 2.018, "bond_order": 0.48, "charge": -0.78, "hydrogen_bonds_accepted": 0, "angle_from_the_leaving_atom": 73}, {"atoms": "Ga6–F10", "group": "F", "length_ang": 1.946, "bond_order": 0.42, "charge": -0.64, "hydrogen_bonds_accepted": 2, "angle_from_the_leaving_atom": 94}, {"atoms": "Ga6–O13", "group": "OH", "length_ang": 1.87, "bond_order": 0.67, "charge": -0.95, "hydrogen_bonds_accepted": 0, "angle_from_the_leaving_atom": 169}], "other_imaginary_modes_counted_as_real_per_cm": ["11i"]}, {"point": "the products' complex", "molecules": "GaH₁₄N₄O₂⁺ + GaH₁₁N₃O₂F", "free_energy_at_25_C_kJ_per_mol": {"ωB97M-V": -347.8, "PBE0-D3(BJ)": -315.0, "r²SCAN-D4": -352.4, "LC-ωPBE-D3(BJ)": -335.2, "ωB97M-V in C-PCM": -329.5}, "energy_without_thermal_terms_by_ωB97M-V_kJ_per_mol": -450.7, "centre": "Ga6", "centre's_charge": 1.24, "centre's_neighbours": [{"atoms": "Ga6–N5", "group": "NH₃(Ga), which leaves", "length_ang": 4.062, "bond_order": 0, "charge": -0.77, "hydrogen_bonds_accepted": 0}, {"atoms": "Ga6–N7", "group": "NH₃", "length_ang": 2.136, "bond_order": 0.37, "charge": -0.77, "hydrogen_bonds_accepted": 0}, {"atoms": "Ga6–N8", "group": "NH₃", "length_ang": 2.12, "bond_order": 0.39, "charge": -0.78, "hydrogen_bonds_accepted": 0}, {"atoms": "Ga6–N9", "group": "NH₃", "length_ang": 2.148, "bond_order": 0.36, "charge": -0.77, "hydrogen_bonds_accepted": 0}, {"atoms": "Ga6–F10", "group": "F", "length_ang": 2.0, "bond_order": 0.37, "charge": -0.66, "hydrogen_bonds_accepted": 2}, {"atoms": "Ga6–O13", "group": "OH", "length_ang": 1.93, "bond_order": 0.59, "charge": -1.01, "hydrogen_bonds_accepted": 0}, {"atoms": "Ga6–O14", "group": "OH", "length_ang": 1.945, "bond_order": 0.55, "charge": -1.0, "hydrogen_bonds_accepted": 0}]}], "barrier": {"at_25_C_kJ_per_mol": {"ωB97M-V": 67.0, "PBE0-D3(BJ)": 65.5, "r²SCAN-D4": 68.1, "LC-ωPBE-D3(BJ)": 68.2, "ωB97M-V in C-PCM": 69.8}, "range_over_the_methods_kJ_per_mol": 4.3, "that_range_as_percent_of_ωB97M-V's_barrier": 6, "by_ωB97M-V_it_runs": "from intermediate 1 to saddle 2", "its_parts_by_ωB97M-V_kJ_per_mol": {"energy_in_a_vacuum": 112.0, "the_continuum": -38.0, "zero_point_energy": -5.8, "thermal_enthalpy": -0.3, "minus_T_times_entropy": -0.9}, "the_same_rise_by_the_structures'_B3LYP-D4_kJ_per_mol": 68.2}, "rates": [{"celsius": 25, "barrier_by_ωB97M-V_kJ_per_mol": 67.0, "log10_of_the_rate_per_second_with_1_mol_per_L_of_etchant_with_its_parts_together": {"ωB97M-V": 1.0, "PBE0-D3(BJ)": 1.3, "r²SCAN-D4": 0.9, "LC-ωPBE-D3(BJ)": 0.8, "ωB97M-V in C-PCM": 0.6}}, {"celsius": 80, "barrier_by_ωB97M-V_kJ_per_mol": 66.9, "log10_of_the_rate_per_second_with_1_mol_per_L_of_etchant_with_its_parts_together": {"ωB97M-V": 3.0, "PBE0-D3(BJ)": 3.2, "r²SCAN-D4": 2.8, "LC-ωPBE-D3(BJ)": 2.8, "ωB97M-V in C-PCM": 2.6}}], "net_reaction": {"about": "That bond's reaction with the neutral reagent, between separate molecules in the continuum with no explicit water, each at 1 mol/L but for water, which is pure. The form of [NH2][Ga]([NH2])(<-[NH3])[NH][Ga]([NH2])([NH2])<-[NH3] that is used has NH₂(Ga) and NH₂(Ga)(Ga) in place of the named form's NH(Ga)(Ga) and NH₃(Ga), since none was found that is clearly lower by ωB97M-V. Against eight measured equilibria, ωB97M-V's net reactions are 28 kJ/mol (109%) too favourable for the four in which HF replaces a borate's OH, and 6 (47%) off on average for the rest. Against the NBS tables (Wagman et al., J. Phys. Chem. Ref. Data 11, Suppl. 2, 1982), ωB97M-V in SMD hydrates a lone HF 14 kJ/mol (43%) too weakly, and a water 4 kJ/mol (16%) too strongly, which by itself makes the side with HF too high.", "smiles": "F + [NH2][Ga]([NH2])(<-[NH3])[NH][Ga]([NH2])([NH2])<-[NH3] >> [NH2][Ga]([NH2])(<-[NH3])[F] + [NH2][Ga]([NH2])([NH2])<-[NH3]", "free_energy_at_25_C_kJ_per_mol": {"ωB97M-V": -75.5, "PBE0-D3(BJ)": -66.3, "r²SCAN-D4": -74.8, "LC-ωPBE-D3(BJ)": -71.4, "CCSD(T)": -70.9, "ωB97M-V in C-PCM": -75.9}, "energy_without_thermal_terms_by_ωB97M-V_kJ_per_mol": -58.2}, "other_saddles_or_held_points": {"about": "These are the structures' own B3LYP-D4 energies, with no thermal terms, above the reactants' complex. None is on the paths above.", "list": [{"between": ["the reactants' complex", "an intermediate with the bond whole, and a new group other than water on the metal"], "is_a_saddle": true, "energy_kJ_per_mol": 91.2, "changing_bonds_ang": ["Ga–F 2.67"]}, {"between": ["the products' complex", "an intermediate with the bond whole, and a new group other than water on the metal"], "is_a_saddle": true, "energy_kJ_per_mol": 116.4, "changing_bonds_ang": ["N–Ga 3.14"]}]}, "starts_in_the_search": 11163, "series": ["M(NH₂)₂(NH₃)–NHM(NH₂)₂(NH₃), in which what changes is the element M", "Ga(NH₂)₂(NH₃)–NHGa(NH₂)₂(NH₃) with each etchant"], "structures_ang": {"the separate cluster": ["N -0.161 -0.317 2.131", "Ga 1.356 0.377 0.970", "N 2.250 1.634 2.063", "N 2.482 -0.976 0.293", "N 0.289 1.063 -0.552", "Ga -1.104 -0.183 -1.338", "N -1.693 0.752 -2.899", "N -2.256 -0.452 0.192", "N -0.388 -1.879 -1.825", "H -0.402 0.331 2.886", "H 0.068 -1.213 2.569", "H 3.050 2.081 1.611", "H 1.652 2.385 2.413", "H 3.032 -1.467 1.000", "H -2.838 -1.287 0.097", "H 2.002 -1.683 -0.264", "H 0.930 1.347 -1.298", "H -2.052 1.689 -2.703", "H -2.434 0.265 -3.408", "H -2.904 0.325 0.345", "H -1.021 -0.449 1.523", "H -0.051 -2.433 -1.036", "H 0.375 -1.839 -2.503", "H -0.183 1.927 -0.266"], "the reactants' complex": ["N -2.541 -1.723 -0.723", "Ga -1.920 0.127 0.128", "N -3.593 0.016 1.469", "N -1.246 1.798 1.237", "N -0.240 0.147 -1.007", "Ga 1.652 0.372 -0.263", "N 2.359 0.609 -2.324", "N 3.770 0.621 0.178", "N 1.983 -1.724 -0.469", "F -0.347 -3.160 0.278", "O -2.924 1.202 -1.134", "O 1.344 2.296 -0.081", "O -0.954 -1.075 1.569", "O 1.366 -0.023 1.655", "H -2.643 -1.631 -1.736", "H -1.812 -2.434 -0.534", "H -3.378 -0.590 2.265", "H -3.855 0.928 1.851", "H -1.907 2.576 1.175", "H -1.099 1.607 2.231", "H -0.340 2.119 0.846", "H -0.246 -0.674 -1.616", "H 2.504 1.603 -2.520", "H 3.245 0.136 -2.522", "H 3.909 0.667 1.189", "H 4.153 1.484 -0.217", "H 1.133 -2.264 -0.210", "H 2.242 -2.010 -1.416", "H 2.734 -2.045 0.147", "H -0.723 -1.956 1.127", "H 1.992 2.708 0.507", "H 4.357 -0.144 -0.165", "H 1.367 0.804 2.156", "H -4.432 -0.364 1.023", "H 1.686 0.270 -3.016", "H -3.757 1.524 -0.765", "H -0.035 -0.645 1.705", "H -0.376 0.933 -1.649", "H -3.428 -2.086 -0.369"], "saddle 1": ["N 0.258 -0.053 2.820", "Ga 1.182 1.017 1.180", "N 3.008 -0.100 1.626", "N -0.687 1.964 0.950", "N 0.670 -0.573 -0.083", "Ga -0.364 -0.623 -1.784", "N -0.011 1.395 -2.186", "N -1.032 -2.606 -1.257", "N -2.215 -0.387 -2.647", "F -2.425 0.100 -0.044", "O 1.712 2.369 2.494", "O 0.791 -1.161 -3.174", "O 2.037 1.902 -0.349", "O -1.948 -1.765 1.603", "H -0.540 -0.640 2.536", "H -0.087 0.617 3.512", "H 3.701 0.055 0.890", "H 3.428 0.228 2.500", "H -1.024 2.320 1.847", "H -1.410 1.321 0.569", "H -0.622 2.773 0.330", "H 1.576 -0.938 -0.390", "H -0.801 2.014 -1.989", "H 0.796 1.716 -1.604", "H -0.226 -3.227 -1.142", "H -1.647 -3.049 -1.944", "H -2.265 0.361 -3.343", "H -2.789 -0.125 -1.831", "H -2.604 -1.231 -3.073", "H -2.198 -1.013 0.980", "H 0.897 -2.122 -3.215", "H -1.526 -2.597 -0.357", "H 2.552 2.770 2.229", "H 2.887 -1.112 1.714", "H 0.227 1.527 -3.172", "H -2.755 -1.977 2.093", "H 2.235 2.822 -0.126", "H 0.303 -1.310 0.523", "H 0.914 -0.662 3.313"], "intermediate 1": ["N 0.964 -0.683 3.054", "Ga 0.719 0.898 1.558", "N 2.422 0.048 0.610", "N -0.992 1.596 2.720", "N -0.565 -0.339 0.531", "Ga -0.434 -0.952 -1.404", "N -1.446 -2.788 -0.903", "N 0.691 0.684 -2.087", "N -0.246 -1.801 -3.384", "F 1.245 -1.898 -1.034", "O 1.904 1.972 2.683", "O -2.124 -0.087 -1.871", "O 0.455 2.303 0.206", "O -2.064 2.419 -0.802", "H 0.145 -0.805 3.654", "H 1.747 -0.452 3.670", "H 2.883 0.736 0.012", "H 3.123 -0.269 1.282", "H -1.653 0.862 2.985", "H -1.518 2.286 2.178", "H -0.695 2.057 3.583", "H -0.651 -1.189 1.092", "H -2.211 -2.620 -0.244", "H -1.856 -3.271 -1.706", "H 1.655 0.439 -2.324", "H 0.712 1.407 -1.342", "H 0.172 -1.158 -4.061", "H -1.140 -2.102 -3.781", "H 0.359 -2.624 -3.349", "H -2.117 1.518 -1.218", "H -2.253 -0.030 -2.828", "H 0.275 1.108 -2.918", "H 1.641 2.902 2.651", "H 2.153 -0.755 0.017", "H -0.804 -3.447 -0.455", "H -1.151 2.448 -0.416", "H 0.979 3.092 0.399", "H -1.489 0.094 0.596", "H 1.165 -1.600 2.646"], "saddle 2": ["N 0.938 -0.447 -1.959", "Ga -1.129 -0.191 -1.418", "N -1.470 -2.277 -2.048", "N -3.302 0.015 -0.981", "N -0.791 -0.804 0.434", "Ga 1.657 0.302 1.808", "N 1.945 -1.605 1.180", "N 0.535 -0.444 3.421", "N 0.379 1.844 1.556", "F 2.498 0.843 0.139", "O -1.558 0.202 -3.295", "O -0.809 1.728 -0.982", "O 3.042 0.834 2.947", "O 1.574 2.863 -1.470", "H 1.219 -1.429 -1.994", "H 1.132 -0.050 -2.879", "H -1.360 -2.374 -3.060", "H -2.411 -2.609 -1.821", "H -3.455 0.646 -0.191", "H -3.827 0.390 -1.774", "H -3.736 -0.876 -0.730", "H -1.356 -0.242 1.075", "H 2.110 -2.291 1.921", "H 1.039 -1.802 0.730", "H 0.279 0.292 4.086", "H 1.058 -1.148 3.950", "H 0.906 2.722 1.581", "H -0.113 1.809 0.630", "H -0.336 1.910 2.285", "H 2.072 2.241 -0.901", "H -0.817 -2.932 -1.610", "H -0.335 -0.885 3.109", "H 1.554 0.019 -1.281", "H -1.584 2.278 -1.160", "H 2.694 -1.692 0.489", "H 0.646 2.511 -1.379", "H 3.757 1.247 2.442", "H -1.497 1.159 -3.417", "H -1.150 -1.755 0.566"], "the products' complex": ["N -0.713 2.969 -2.389", "Ga -1.264 1.038 -1.607", "N -1.438 0.431 -3.667", "N -1.640 -0.960 -0.984", "N 0.792 0.496 -1.726", "Ga 1.259 -0.784 2.100", "N 3.280 -1.314 1.658", "N -0.827 -0.453 2.281", "N 0.940 -2.819 2.709", "F 0.838 -1.499 0.281", "O -3.148 1.490 -1.694", "O -0.960 1.590 0.236", "O 1.569 1.006 1.450", "O 1.660 -0.426 3.970", "H 0.077 2.959 -3.040", "H 0.987 -0.226 -1.013", "H -2.356 0.705 -4.026", "H -1.500 3.399 -2.881", "H -0.824 -1.331 -0.471", "H -1.854 -1.611 -1.742", "H -2.441 -0.976 -0.350", "H 1.086 0.124 -2.632", "H 3.351 -1.772 0.746", "H 3.858 -0.472 1.617", "H -1.408 -1.270 2.084", "H -1.080 -0.121 3.213", "H 0.189 -2.897 3.400", "H 1.769 -3.244 3.131", "H 0.677 -3.397 1.908", "H -1.359 -0.580 -3.805", "H -3.487 1.610 -0.796", "H -1.072 0.288 1.597", "H -0.459 3.601 -1.626", "H -0.740 0.862 -4.280", "H 3.709 -1.937 2.347", "H 1.402 1.289 -1.519", "H 0.756 1.325 1.009", "H -1.468 2.386 0.444", "H 1.840 0.519 4.068"]}, "run_times": ["search by a learned potential (OrbMol-v2) plus a model of solvation (39 atoms): 1,151 s on 32 vCPUs (AMD EPYC).", "convergence of saddles, with the descents to their ends, by B3LYP-D4 in C-PCM water, in PySCF, 6 runs (39 atoms): 779 to 1,826 s each on 16 vCPUs (AMD EPYC, Intel Xeon).", "relaxation of the lowest candidates by B3LYP-D4 in C-PCM water, in PySCF, 6 runs (39 atoms): 329 to 1,208 s each on 16 vCPUs (AMD EPYC, Intel Xeon).", "search by a learned potential (OrbMol-v2) plus a model of solvation, 9 runs (12 to 39 atoms): 23 to 1,719 s each on 16 vCPUs (AMD EPYC, Intel Xeon).", "vibrations by B3LYP-D4 in C-PCM water, in PySCF, 10 runs (39 atoms): 869 to 1,656 s each on 32 vCPUs (AMD EPYC, Intel Xeon).", "def2-TZVPD single points in PySCF, in four functionals in SMD water, and in ωB97M-V also in C-PCM and a vacuum, 5 runs (39 atoms): 1,326 to 2,026 s each on 8 vCPUs (AMD EPYC, Intel Xeon).", "relaxation of the lowest candidates by B3LYP-D4 in C-PCM water, in PySCF, 2 runs (24 atoms): 410 to 470 s each on 8 vCPUs (AMD EPYC, Intel Xeon).", "vibrations by B3LYP-D4 in C-PCM water, in PySCF, 2 runs (24 atoms): 735 to 907 s each on 16 vCPUs (AMD EPYC).", "def2-TZVPD single points in PySCF, in four functionals in SMD water, and in ωB97M-V also in C-PCM and a vacuum, 6 runs (2 to 24 atoms): 11 to 641 s each on 4 vCPUs (AMD EPYC, Intel Xeon).", "relaxation of the lowest candidates by B3LYP-D4 in C-PCM water, in PySCF, 8 runs (2 to 15 atoms): 12 to 165 s each on 4 vCPUs (AMD EPYC, Intel Xeon).", "vibrations by B3LYP-D4 in C-PCM water, in PySCF, 4 runs (2 to 15 atoms): 7 to 342 s each on 4 vCPUs (AMD EPYC).", "search by a learned potential (OrbMol-v2) plus a model of solvation (2 atoms): 11 s on 4 vCPUs (AMD EPYC)."]}